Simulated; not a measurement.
{"material": "amorphous Lu₂Si₂O₇ on GaN", "family": "amorphous insulators on GaN and silicon carbide", "design": {"channel": "GaN", "host": "Si", "guest": "Lu", "share": 0.5, "nitrogen": 0}, "what": "one periodic stack of amorphous Lu₂Si₂O₇ and GaN(0001), with two interfaces", "formula": "Ga120Lu20H18N120O79Si20", "method": "Quenched from the melt with the learned potential PET-MAD, and partly relaxed in r²SCAN with the channel's inner planes held. The barriers use this stack's line-up, HSE06 edges for the channel, and dielectric-dependent PBE0 edges for the vibrating glass. The channel is two mirrored halves, whose backs are capped with hydrogen and face each other across a gap.", "check_against_measurements": {"summary": "Barriers for holes were compared with 18 photoemission values from three groups, mostly of simple oxides on GaN. A change of insulator within one group's values was 0.63 eV off, against 1.03 eV for predicting no change, but among the metal oxides alone it was hardly better than predicting no change. Barriers for electrons failed the same check (1.6 eV off, no better than no change), and oxynitrides, the interface's own dipole and the other properties are unchecked.", "properties": {"barrier for holes": {"bar": "missed, with an error in a change of 0.63 eV, where 0.5 was allowed and predicting no change gives 1.03", "least_change_taken_as_resolved": "0.65 eV"}}, "failed": {"barrier for electrons": "an error in a change of 1.63 eV, against a bar of 0.50 and 1.60 for predicting no change"}}, "known_limit": "Against 12 measured cases on GaN and SiC, ten of this method's conduction edges were within about 0.8 eV, as often high as low. MgO's was about 3 eV too low, and that of an oxide of Al and Ti 1.5 eV too high. So a change in the barrier for electrons between insulators was no better than predicting none.", "caveats": ["By our own rule, a cell is partly crystallised if its cations' strongest Bragg peak is over half a perfect crystal's. Glassy ones have 0.15 to 0.4 of it, and some lie between.", "The hybrid's gaps of these glasses can miss those of real films by about 2 eV either way. Silica's is 9.9 eV against a measured 8.9 (Afanas'ev and Stesmans, 2000), and MgO's barriers on GaN are 2.3 eV for holes and 0.1 for electrons, against a measured 1.2 and 2.8 (Supardan and colleagues, 2019)."], "against_photoemission": "This very pair wasn't compared. In the check's SiO₂ on GaN, the barrier for holes is within 0.1 eV of the median of 2 series of measurements (whose values span 1.2 eV). This design may miss by another amount.", "quench_ps": 13.8, "partly_crystallised": false, "strongest_bragg_peak_of_the_cations": 0.247, "barriers_ev": {"electrons": 2.82, "holes": 1.445}, "r2scan_gap_at_one_k_point_ev": 1.986, "largest_force_left_ev_angstrom": 0.07, "structure_from_learned_potential": {"lattice_angstrom": [[9.567, 5.524, 0.0], [-9.567, 5.524, 0.0], [0.0, 0.0, 45.552]], "sites_fractional": [["Ga", 0.0075, 0.5069, 0.6109], ["Ga", 0.1644, 0.8348, 0.6151], ["Ga", 0.0012, 0.003, 0.6114], ["Ga", 0.1674, 0.3364, 0.6146], ["Ga", 0.3383, 0.6723, 0.6178], ["Ga", 0.3312, 0.1666, 0.6128], ["Ga", 0.5024, 0.5027, 0.6183], ["Ga", 0.6641, 0.8377, 0.6189], ["Ga", 0.5022, 0.0116, 0.6178], ["Ga", 0.6819, 0.3416, 0.6126], ["Ga", 0.8342, 0.6757, 0.6161], ["Ga", 0.8377, 0.1744, 0.6167], ["N", 0.1746, 0.6744, 0.6013], ["N", 0.3322, 0.0007, 0.6019], ["N", 0.1679, 0.1704, 0.5996], ["N", 0.3366, 0.5029, 0.6028], ["N", 0.5006, 0.842, 0.603], ["N", 0.506, 0.3352, 0.6033], ["N", 0.665, 0.6712, 0.603], ["N", 0.8326, 0.0043, 0.6034], ["N", 0.6722, 0.171, 0.601], ["N", 0.8406, 0.513, 0.6005], ["N", 0.0002, 0.8365, 0.5999], ["N", 0.0017, 0.3345, 0.6003], ["Ga", 0.1694, 0.6687, 0.5585], ["Ga", 0.3337, 0.9994, 0.5589], ["Ga", 0.1669, 0.1675, 0.5575], ["Ga", 0.3343, 0.501, 0.5596], ["Ga", 0.5, 0.8345, 0.56], ["Ga", 0.501, 0.3345, 0.5591], ["Ga", 0.6662, 0.6676, 0.5598], ["Ga", 0.8316, 0.0001, 0.5593], ["Ga", 0.667, 0.166, 0.5586], ["Ga", 0.8342, 0.5025, 0.5579], ["Ga", 0.9999, 0.8328, 0.5579], ["Ga", 0.9998, 0.332, 0.558], ["N", 0.0, 0.5, 0.5449], ["N", 0.1667, 0.8333, 0.5449], ["N", 0.0, 0.0, 0.5449], ["N", 0.1667, 0.3333, 0.5449], ["N", 0.3333, 0.6667, 0.5449], ["N", 0.3333, 0.1667, 0.5449], ["N", 0.5, 0.5, 0.5449], ["N", 0.6667, 0.8333, 0.5449], ["N", 0.5, 0.0, 0.5449], ["N", 0.6667, 0.3333, 0.5449], ["N", 0.8333, 0.6667, 0.5449], ["N", 0.8333, 0.1667, 0.5449], ["Ga", 0.0, 0.5, 0.5019], ["Ga", 0.1667, 0.8333, 0.5019], ["Ga", 0.0, 0.0, 0.5019], ["Ga", 0.1667, 0.3333, 0.5019], ["Ga", 0.3333, 0.6667, 0.5019], ["Ga", 0.3333, 0.1667, 0.5019], ["Ga", 0.5, 0.5, 0.5019], ["Ga", 0.6667, 0.8333, 0.5019], ["Ga", 0.5, 0.0, 0.5019], ["Ga", 0.6667, 0.3333, 0.5019], ["Ga", 0.8333, 0.6667, 0.5019], ["Ga", 0.8333, 0.1667, 0.5019], ["N", 0.1667, 0.6667, 0.4879], ["N", 0.3333, 1.0, 0.4879], ["N", 0.1667, 0.1667, 0.4879], ["N", 0.3333, 0.5, 0.4879], ["N", 0.5, 0.8333, 0.4879], ["N", 0.5, 0.3333, 0.4879], ["N", 0.6667, 0.6667, 0.4879], ["N", 0.8333, 1.0, 0.4879], ["N", 0.6667, 0.1667, 0.4879], ["N", 0.8333, 0.5, 0.4879], ["N", 0.0, 0.8333, 0.4879], ["N", 1.0, 0.3333, 0.4879], ["Ga", 0.1667, 0.6667, 0.4449], ["Ga", 0.3333, 1.0, 0.4449], ["Ga", 0.1667, 0.1667, 0.4449], ["Ga", 0.3333, 0.5, 0.4449], ["Ga", 0.5, 0.8333, 0.4449], ["Ga", 0.5, 0.3333, 0.4449], ["Ga", 0.6667, 0.6667, 0.4449], ["Ga", 0.8333, 1.0, 0.4449], ["Ga", 0.6667, 0.1667, 0.4449], ["Ga", 0.8333, 0.5, 0.4449], ["Ga", 0.0, 0.8333, 0.4449], ["Ga", 1.0, 0.3333, 0.4449], ["N", 0.0, 0.5, 0.4308], ["N", 0.1667, 0.8333, 0.4308], ["N", 0.0, 0.0, 0.4308], ["N", 0.1667, 0.3333, 0.4308], ["N", 0.3333, 0.6667, 0.4308], ["N", 0.3333, 0.1667, 0.4308], ["N", 0.5, 0.5, 0.4308], ["N", 0.6667, 0.8333, 0.4308], ["N", 0.5, 0.0, 0.4308], ["N", 0.6667, 0.3333, 0.4308], ["N", 0.8333, 0.6667, 0.4308], ["N", 0.8333, 0.1667, 0.4308], ["Ga", 0.0, 0.5, 0.3879], ["Ga", 0.1667, 0.8333, 0.3879], ["Ga", 0.0, 0.0, 0.3879], ["Ga", 0.1667, 0.3333, 0.3879], ["Ga", 0.3333, 0.6667, 0.3879], ["Ga", 0.3333, 0.1667, 0.3879], ["Ga", 0.5, 0.5, 0.3879], ["Ga", 0.6667, 0.8333, 0.3879], ["Ga", 0.5, 0.0, 0.3879], ["Ga", 0.6667, 0.3333, 0.3879], ["Ga", 0.8333, 0.6667, 0.3879], ["Ga", 0.8333, 0.1667, 0.3879], ["N", 0.1667, 0.6667, 0.3738], ["N", 0.3333, 1.0, 0.3738], ["N", 0.1667, 0.1667, 0.3738], ["N", 0.3333, 0.5, 0.3738], ["N", 0.5, 0.8333, 0.3738], ["N", 0.5, 0.3333, 0.3738], ["N", 0.6667, 0.6667, 0.3738], ["N", 0.8333, 1.0, 0.3738], ["N", 0.6667, 0.1667, 0.3738], ["N", 0.8333, 0.5, 0.3738], ["N", 0.0, 0.8333, 0.3738], ["N", 1.0, 0.3333, 0.3738], ["H", 0.3333, 1.0, 0.3514], ["H", 0.1667, 0.1667, 0.3514], ["H", 0.3333, 0.5, 0.3514], ["H", 0.5, 0.8333, 0.3514], ["H", 0.6667, 0.6667, 0.3514], ["H", 0.6667, 0.1667, 0.3514], ["H", 0.8333, 0.5, 0.3514], ["H", 0.0, 0.8333, 0.3514], ["H", 1.0, 0.3333, 0.3514], ["Ga", 0.999, 0.4975, 0.9999], ["Ga", 0.1599, 0.8335, 0.0006], ["Ga", 0.9966, 0.0019, 0.0041], ["Ga", 0.1641, 0.3346, 0.0034], ["Ga", 0.3337, 0.6665, 0.0013], ["Ga", 0.3278, 0.1668, 0.999], ["Ga", 0.4997, 0.4999, 0.0016], ["Ga", 0.6672, 0.8343, 0.0003], ["Ga", 0.4951, 0.9994, 0.9976], ["Ga", 0.666, 0.3372, 0.9972], ["Ga", 0.8322, 0.6665, 0.0033], ["Ga", 0.831, 0.1614, 0.9967], ["N", 0.1651, 0.6681, 0.0138], ["N", 0.329, 0.9998, 0.0128], ["N", 0.166, 0.1678, 0.0163], ["N", 0.3338, 0.4999, 0.015], ["N", 0.5001, 0.8368, 0.0136], ["N", 0.4976, 0.3305, 0.0132], ["N", 0.666, 0.6674, 0.0153], ["N", 0.8287, 0.0003, 0.0151], ["N", 0.6647, 0.168, 0.0107], ["N", 0.8328, 0.4987, 0.014], ["N", 0.9965, 0.8337, 0.0154], ["N", 0.9933, 0.3293, 0.0144], ["Ga", 0.1663, 0.6666, 0.0569], ["Ga", 0.3333, 0.0003, 0.0563], ["Ga", 0.1676, 0.1671, 0.0581], ["Ga", 0.3337, 0.5001, 0.0577], ["Ga", 0.5004, 0.8346, 0.0566], ["Ga", 0.4999, 0.3324, 0.0565], ["Ga", 0.6665, 0.6673, 0.0577], ["Ga", 0.8321, 0.0007, 0.0574], ["Ga", 0.6669, 0.1671, 0.0553], ["Ga", 0.8331, 0.4987, 0.057], ["Ga", 0.0, 0.8333, 0.0581], ["Ga", 0.998, 0.332, 0.057], ["N", 0.0, 0.5, 0.0711], ["N", 0.1667, 0.8333, 0.0711], ["N", 0.0, 0.0, 0.0711], ["N", 0.1667, 0.3333, 0.0711], ["N", 0.3333, 0.6667, 0.0711], ["N", 0.3333, 0.1667, 0.0711], ["N", 0.5, 0.5, 0.0711], ["N", 0.6667, 0.8333, 0.0711], ["N", 0.5, 0.0, 0.0711], ["N", 0.6667, 0.3333, 0.0711], ["N", 0.8333, 0.6667, 0.0711], ["N", 0.8333, 0.1667, 0.0711], ["Ga", 0.0, 0.5, 0.114], ["Ga", 0.1667, 0.8333, 0.114], ["Ga", 0.0, 0.0, 0.114], ["Ga", 0.1667, 0.3333, 0.114], ["Ga", 0.3333, 0.6667, 0.114], ["Ga", 0.3333, 0.1667, 0.114], ["Ga", 0.5, 0.5, 0.114], ["Ga", 0.6667, 0.8333, 0.114], ["Ga", 0.5, 0.0, 0.114], ["Ga", 0.6667, 0.3333, 0.114], ["Ga", 0.8333, 0.6667, 0.114], ["Ga", 0.8333, 0.1667, 0.114], ["N", 0.1667, 0.6667, 0.1281], ["N", 0.3333, 1.0, 0.1281], ["N", 0.1667, 0.1667, 0.1281], ["N", 0.3333, 0.5, 0.1281], ["N", 0.5, 0.8333, 0.1281], ["N", 0.5, 0.3333, 0.1281], ["N", 0.6667, 0.6667, 0.1281], ["N", 0.8333, 1.0, 0.1281], ["N", 0.6667, 0.1667, 0.1281], ["N", 0.8333, 0.5, 0.1281], ["N", 0.0, 0.8333, 0.1281], ["N", 1.0, 0.3333, 0.1281], ["Ga", 0.1667, 0.6667, 0.171], ["Ga", 0.3333, 1.0, 0.171], ["Ga", 0.1667, 0.1667, 0.171], ["Ga", 0.3333, 0.5, 0.171], ["Ga", 0.5, 0.8333, 0.171], ["Ga", 0.5, 0.3333, 0.171], ["Ga", 0.6667, 0.6667, 0.171], ["Ga", 0.8333, 1.0, 0.171], ["Ga", 0.6667, 0.1667, 0.171], ["Ga", 0.8333, 0.5, 0.171], ["Ga", 0.0, 0.8333, 0.171], ["Ga", 1.0, 0.3333, 0.171], ["N", 0.0, 0.5, 0.1851], ["N", 0.1667, 0.8333, 0.1851], ["N", 0.0, 0.0, 0.1851], ["N", 0.1667, 0.3333, 0.1851], ["N", 0.3333, 0.6667, 0.1851], ["N", 0.3333, 0.1667, 0.1851], ["N", 0.5, 0.5, 0.1851], ["N", 0.6667, 0.8333, 0.1851], ["N", 0.5, 0.0, 0.1851], ["N", 0.6667, 0.3333, 0.1851], ["N", 0.8333, 0.6667, 0.1851], ["N", 0.8333, 0.1667, 0.1851], ["Ga", 0.0, 0.5, 0.2281], ["Ga", 0.1667, 0.8333, 0.2281], ["Ga", 0.0, 0.0, 0.2281], ["Ga", 0.1667, 0.3333, 0.2281], ["Ga", 0.3333, 0.6667, 0.2281], ["Ga", 0.3333, 0.1667, 0.2281], ["Ga", 0.5, 0.5, 0.2281], ["Ga", 0.6667, 0.8333, 0.2281], ["Ga", 0.5, 0.0, 0.2281], ["Ga", 0.6667, 0.3333, 0.2281], ["Ga", 0.8333, 0.6667, 0.2281], ["Ga", 0.8333, 0.1667, 0.2281], ["N", 0.1667, 0.6667, 0.2421], ["N", 0.3333, 1.0, 0.2421], ["N", 0.1667, 0.1667, 0.2421], ["N", 0.3333, 0.5, 0.2421], ["N", 0.5, 0.8333, 0.2421], ["N", 0.5, 0.3333, 0.2421], ["N", 0.6667, 0.6667, 0.2421], ["N", 0.8333, 1.0, 0.2421], ["N", 0.6667, 0.1667, 0.2421], ["N", 0.8333, 0.5, 0.2421], ["N", 0.0, 0.8333, 0.2421], ["N", 1.0, 0.3333, 0.2421], ["H", 0.3333, 1.0, 0.2645], ["H", 0.1667, 0.1667, 0.2645], ["H", 0.3333, 0.5, 0.2645], ["H", 0.5, 0.8333, 0.2645], ["H", 0.6667, 0.6667, 0.2645], ["H", 0.6667, 0.1667, 0.2645], ["H", 0.8333, 0.5, 0.2645], ["H", 0.0, 0.8333, 0.2645], ["H", 1.0, 0.3333, 0.2645], ["O", 0.8326, 0.2065, 0.6583], ["O", 0.5176, 0.0719, 0.6561], ["O", 0.4104, 0.5422, 0.8963], ["Lu", 0.5288, 0.8057, 0.7597], ["O", 0.7904, 0.5987, 0.7464], ["Si", 0.2618, 0.7976, 0.7925], ["O", 0.5941, 0.3192, 0.8221], ["O", 0.0398, 0.992, 0.8132], ["Lu", 0.4968, 0.8547, 0.867], ["O", 0.1194, 0.4113, 0.8049], ["O", 0.2866, 0.1687, 0.9594], ["O", 0.8306, 0.6589, 0.9605], ["Lu", 0.1826, 0.6671, 0.9362], ["O", 0.8388, 0.1442, 0.9562], ["Lu", 0.4334, 0.3197, 0.7475], ["O", 0.1905, 0.369, 0.8632], ["Lu", 0.0979, 0.177, 0.7858], ["O", 0.605, 0.0492, 0.9065], ["Si", 0.7067, 0.3779, 0.85], ["O", 0.5784, 0.7625, 0.8375], ["Si", 0.095, 0.016, 0.7235], ["O", 0.0212, 0.0426, 0.7501], ["O", 0.4746, 0.4801, 0.8327], ["O", 0.852, 0.7289, 0.6555], ["O", 0.0069, 0.8782, 0.7026], ["O", 0.3521, 0.0289, 0.907], ["O", 0.0104, 0.7422, 0.8333], ["Lu", 0.9787, 0.2866, 0.8458], ["O", 0.5394, 0.5551, 0.7304], ["O", 0.6791, 0.8335, 0.9602], ["O", 0.9432, 0.8548, 0.9183], ["O", 0.4647, 0.0245, 0.721], ["O", 0.3339, 0.6576, 0.6578], ["O", 0.3939, 0.7952, 0.8064], ["Si", 0.6006, 0.1135, 0.7427], ["Lu", 0.929, 0.7131, 0.8748], ["Lu", 0.9922, 0.3229, 0.9334], ["O", 0.2217, 0.791, 0.7062], ["O", 0.3385, 0.6557, 0.9617], ["O", 0.2377, 0.0163, 0.7348], ["Lu", 0.6314, 0.0097, 0.6841], ["O", 0.5406, 0.5292, 0.9615], ["Si", 0.1078, 0.9029, 0.8265], ["O", 0.834, 0.3609, 0.8362], ["O", 0.4239, 0.9907, 0.854], ["O", 0.1403, 0.2863, 0.6539], ["Lu", 0.5241, 0.3, 0.6705], ["Si", 0.0544, 0.4796, 0.7819], ["O", 0.6748, 0.575, 0.9135], ["Lu", 0.6151, 0.6318, 0.8701], ["Si", 0.8682, 0.3666, 0.6673], ["Si", 0.973, 0.7553, 0.939], ["O", 0.8191, 0.8047, 0.8616], ["O", 0.5708, 0.4706, 0.7802], ["Lu", 0.7282, 0.2065, 0.8004], ["Lu", 0.5063, 0.681, 0.9342], ["O", 0.1538, 0.5023, 0.9067], ["O", 0.2306, 0.9166, 0.8044], ["Lu", 0.1664, 0.1702, 0.8765], ["Si", 0.2613, 0.4849, 0.7439], ["O", 0.8853, 0.3932, 0.7768], ["Lu", 0.1637, 0.6011, 0.6872], ["Si", 0.659, 0.6112, 0.7567], ["O", 0.3086, 0.1752, 0.6541], ["Si", 0.1637, 0.1646, 0.666], ["Si", 0.143, 0.1643, 0.9516], ["Si", 0.2654, 0.5149, 0.8821], ["O", 0.5538, 0.8328, 0.7143], ["O", 0.1713, 0.9678, 0.861], ["O", 0.1227, 0.8183, 0.6549], ["O", 0.6784, 0.7501, 0.7723], ["O", 0.0876, 0.1679, 0.9184], ["O", 0.1224, 0.6434, 0.7908], ["O", 0.513, 0.4869, 0.6585], ["O", 0.344, 0.2576, 0.7951], ["O", 0.6733, 0.3856, 0.9575], ["O", 0.2438, 0.3323, 0.7493], ["Lu", 0.8161, 0.9444, 0.8321], ["O", 0.7238, 0.1767, 0.7187], ["O", 0.8694, 0.2461, 0.8925], ["O", 0.7427, 0.5296, 0.8593], ["O", 0.3703, 0.2101, 0.8665], ["O", 0.6427, 0.8481, 0.6584], ["O", 0.0113, 0.4842, 0.6506], ["O", 0.6476, 0.2652, 0.8765], ["O", 0.1609, 0.1515, 0.7009], ["O", 0.0176, 0.4901, 0.9601], ["O", 0.6383, 0.8199, 0.8998], ["O", 0.0071, 0.0214, 0.9639], ["Si", 0.0014, 0.845, 0.6678], ["O", 0.3848, 0.8128, 0.913], ["Lu", 0.8234, 0.9605, 0.9284], ["Si", 0.708, 0.1599, 0.8818], ["O", 0.1497, 0.3092, 0.9631], ["O", 0.109, 0.4753, 0.7485], ["O", 0.2965, 0.5412, 0.7103], ["O", 0.1118, 0.8063, 0.96], ["O", 0.7028, 0.0702, 0.8521], ["Si", 0.6722, 0.5225, 0.946], ["Lu", 0.7827, 0.4123, 0.7356], ["Lu", 0.3722, 0.5958, 0.8178], ["O", 0.6004, 0.2373, 0.7623], ["O", 0.9169, 0.4375, 0.6993], ["O", 0.3194, 0.8437, 0.7588], ["O", 0.9728, 0.1029, 0.8584], ["O", 0.8934, 0.1518, 0.8051], ["O", 0.9998, 0.6607, 0.9152], ["Lu", 0.5025, 0.6528, 0.6868], ["O", 0.7316, 0.3736, 0.6539], ["O", 0.3633, 0.5923, 0.769], ["Si", 0.4879, 0.3749, 0.8105], ["O", 0.0361, 0.006, 0.6535], ["Si", 0.4508, 0.9771, 0.9232], ["Si", 0.3008, 0.9119, 0.7289], ["Si", 0.3468, 0.0564, 0.8712], ["O", 0.464, 0.9958, 0.9578], ["O", 0.6254, 0.0272, 0.7686], ["O", 0.5685, 0.3305, 0.713], ["O", 0.3022, 0.6398, 0.8587]]}, "structure_after_r2scan": {"lattice_angstrom": [[9.567, 5.524, 0.0], [-9.567, 5.524, 0.0], [0.0, 0.0, 45.552]], "sites_fractional": [["Ga", 0.0072, 0.5043, 0.6114], ["Ga", 0.1648, 0.8334, 0.6152], ["Ga", 0.0003, 0.0003, 0.6116], ["Ga", 0.1665, 0.3334, 0.6154], ["Ga", 0.3375, 0.6682, 0.6188], ["Ga", 0.3304, 0.1643, 0.6127], ["Ga", 0.502, 0.4982, 0.6187], ["Ga", 0.6631, 0.8333, 0.6189], ["Ga", 0.5017, 0.0087, 0.6179], ["Ga", 0.6813, 0.3389, 0.6128], ["Ga", 0.834, 0.6727, 0.6159], ["Ga", 0.8364, 0.1705, 0.6166], ["N", 0.1742, 0.6718, 0.6017], ["N", 0.3324, 0.999, 0.6017], ["N", 0.1668, 0.168, 0.5997], ["N", 0.336, 0.4994, 0.6031], ["N", 0.4994, 0.8385, 0.6033], ["N", 0.5057, 0.332, 0.6029], ["N", 0.6643, 0.6674, 0.6029], ["N", 0.8318, 0.0011, 0.6032], ["N", 0.6717, 0.1686, 0.6009], ["N", 0.8406, 0.5102, 0.6006], ["N", 0.0001, 0.8346, 0.5998], ["N", 0.0014, 0.3319, 0.6004], ["Ga", 0.1695, 0.6684, 0.5589], ["Ga", 0.3337, 0.9991, 0.5589], ["Ga", 0.1667, 0.1675, 0.5577], ["Ga", 0.3341, 0.5006, 0.5599], ["Ga", 0.4996, 0.834, 0.5603], ["Ga", 0.501, 0.3343, 0.5592], ["Ga", 0.6659, 0.6671, 0.5599], ["Ga", 0.8315, 0.9998, 0.5594], ["Ga", 0.6669, 0.1658, 0.5587], ["Ga", 0.8343, 0.5023, 0.5581], ["Ga", 0.9999, 0.8327, 0.5579], ["Ga", 0.9999, 0.3318, 0.5582], ["N", 0.0, 0.5, 0.5449], ["N", 0.1667, 0.8333, 0.5449], ["N", 0.0, 0.0, 0.5449], ["N", 0.1667, 0.3333, 0.5449], ["N", 0.3333, 0.6667, 0.5449], ["N", 0.3333, 0.1667, 0.5449], ["N", 0.5, 0.5, 0.5449], ["N", 0.6667, 0.8333, 0.5449], ["N", 0.5, 0.0, 0.5449], ["N", 0.6667, 0.3333, 0.5449], ["N", 0.8333, 0.6667, 0.5449], ["N", 0.8333, 0.1667, 0.5449], ["Ga", 0.0, 0.5, 0.5019], ["Ga", 0.1667, 0.8333, 0.5019], ["Ga", 0.0, 0.0, 0.5019], ["Ga", 0.1667, 0.3333, 0.5019], ["Ga", 0.3333, 0.6667, 0.5019], ["Ga", 0.3333, 0.1667, 0.5019], ["Ga", 0.5, 0.5, 0.5019], ["Ga", 0.6667, 0.8333, 0.5019], ["Ga", 0.5, 0.0, 0.5019], ["Ga", 0.6667, 0.3333, 0.5019], ["Ga", 0.8333, 0.6667, 0.5019], ["Ga", 0.8333, 0.1667, 0.5019], ["N", 0.1667, 0.6667, 0.4879], ["N", 0.3333, 1.0, 0.4879], ["N", 0.1667, 0.1667, 0.4879], ["N", 0.3333, 0.5, 0.4879], ["N", 0.5, 0.8333, 0.4879], ["N", 0.5, 0.3333, 0.4879], ["N", 0.6667, 0.6667, 0.4879], ["N", 0.8333, 1.0, 0.4879], ["N", 0.6667, 0.1667, 0.4879], ["N", 0.8333, 0.5, 0.4879], ["N", 0.0, 0.8333, 0.4879], ["N", 1.0, 0.3333, 0.4879], ["Ga", 0.1667, 0.6667, 0.4449], ["Ga", 0.3333, 1.0, 0.4449], ["Ga", 0.1667, 0.1667, 0.4449], ["Ga", 0.3333, 0.5, 0.4449], ["Ga", 0.5, 0.8333, 0.4449], ["Ga", 0.5, 0.3333, 0.4449], ["Ga", 0.6667, 0.6667, 0.4449], ["Ga", 0.8333, 1.0, 0.4449], ["Ga", 0.6667, 0.1667, 0.4449], ["Ga", 0.8333, 0.5, 0.4449], ["Ga", 0.0, 0.8333, 0.4449], ["Ga", 1.0, 0.3333, 0.4449], ["N", 0.0, 0.5, 0.4308], ["N", 0.1667, 0.8333, 0.4308], ["N", 0.0, 0.0, 0.4308], ["N", 0.1667, 0.3333, 0.4308], ["N", 0.3333, 0.6667, 0.4308], ["N", 0.3333, 0.1667, 0.4308], ["N", 0.5, 0.5, 0.4308], ["N", 0.6667, 0.8333, 0.4308], ["N", 0.5, 0.0, 0.4308], ["N", 0.6667, 0.3333, 0.4308], ["N", 0.8333, 0.6667, 0.4308], ["N", 0.8333, 0.1667, 0.4308], ["Ga", 0.0, 0.5, 0.3879], ["Ga", 0.1667, 0.8333, 0.3879], ["Ga", 0.0, 0.0, 0.3879], ["Ga", 0.1667, 0.3333, 0.3879], ["Ga", 0.3333, 0.6667, 0.3879], ["Ga", 0.3333, 0.1667, 0.3879], ["Ga", 0.5, 0.5, 0.3879], ["Ga", 0.6667, 0.8333, 0.3879], ["Ga", 0.5, 0.0, 0.3879], ["Ga", 0.6667, 0.3333, 0.3879], ["Ga", 0.8333, 0.6667, 0.3879], ["Ga", 0.8333, 0.1667, 0.3879], ["N", 0.1667, 0.6667, 0.3738], ["N", 0.3333, 1.0, 0.3738], ["N", 0.1667, 0.1667, 0.3738], ["N", 0.3333, 0.5, 0.3738], ["N", 0.5, 0.8333, 0.3738], ["N", 0.5, 0.3333, 0.3738], ["N", 0.6667, 0.6667, 0.3738], ["N", 0.8333, 1.0, 0.3738], ["N", 0.6667, 0.1667, 0.3738], ["N", 0.8333, 0.5, 0.3738], ["N", 0.0, 0.8333, 0.3738], ["N", 1.0, 0.3333, 0.3738], ["H", 0.3333, 1.0, 0.3514], ["H", 0.1667, 0.1667, 0.3514], ["H", 0.3333, 0.5, 0.3514], ["H", 0.5, 0.8333, 0.3514], ["H", 0.6667, 0.6667, 0.3514], ["H", 0.6667, 0.1667, 0.3514], ["H", 0.8333, 0.5, 0.3514], ["H", 0.0, 0.8333, 0.3514], ["H", 1.0, 0.3333, 0.3514], ["Ga", 0.0, 0.4961, 0.9999], ["Ga", 0.1602, 0.8322, 0.0006], ["Ga", 0.9967, 0.0005, 0.0041], ["Ga", 0.1645, 0.3327, 0.0034], ["Ga", 0.3343, 0.6656, 0.0016], ["Ga", 0.3285, 0.1655, 0.9992], ["Ga", 0.5002, 0.4988, 0.0014], ["Ga", 0.6679, 0.8334, 0.9999], ["Ga", 0.4956, 0.9979, 0.9976], ["Ga", 0.6663, 0.3355, 0.9976], ["Ga", 0.8323, 0.6651, 0.0032], ["Ga", 0.8316, 0.1604, 0.9968], ["N", 0.1658, 0.6673, 0.014], ["N", 0.3296, 0.9985, 0.0129], ["N", 0.1663, 0.1662, 0.0164], ["N", 0.3343, 0.4984, 0.0151], ["N", 0.5013, 0.836, 0.0137], ["N", 0.498, 0.3298, 0.0134], ["N", 0.6664, 0.6663, 0.0152], ["N", 0.8292, 0.9991, 0.0151], ["N", 0.6649, 0.1666, 0.011], ["N", 0.8337, 0.4979, 0.0141], ["N", 0.9966, 0.8323, 0.0154], ["N", 0.9943, 0.3281, 0.0146], ["Ga", 0.1662, 0.6666, 0.0568], ["Ga", 0.3333, 0.0001, 0.0562], ["Ga", 0.1676, 0.1669, 0.0581], ["Ga", 0.3338, 0.4999, 0.0576], ["Ga", 0.5008, 0.8347, 0.0565], ["Ga", 0.4998, 0.3324, 0.0564], ["Ga", 0.6665, 0.6673, 0.0575], ["Ga", 0.8321, 0.0005, 0.0573], ["Ga", 0.6668, 0.1668, 0.0552], ["Ga", 0.8333, 0.4987, 0.0569], ["Ga", 0.9999, 0.8332, 0.0579], ["Ga", 0.9981, 0.3319, 0.0569], ["N", 0.0, 0.5, 0.0711], ["N", 0.1667, 0.8333, 0.0711], ["N", 0.0, 0.0, 0.0711], ["N", 0.1667, 0.3333, 0.0711], ["N", 0.3333, 0.6667, 0.0711], ["N", 0.3333, 0.1667, 0.0711], ["N", 0.5, 0.5, 0.0711], ["N", 0.6667, 0.8333, 0.0711], ["N", 0.5, 0.0, 0.0711], ["N", 0.6667, 0.3333, 0.0711], ["N", 0.8333, 0.6667, 0.0711], ["N", 0.8333, 0.1667, 0.0711], ["Ga", 0.0, 0.5, 0.114], ["Ga", 0.1667, 0.8333, 0.114], ["Ga", 0.0, 0.0, 0.114], ["Ga", 0.1667, 0.3333, 0.114], ["Ga", 0.3333, 0.6667, 0.114], ["Ga", 0.3333, 0.1667, 0.114], ["Ga", 0.5, 0.5, 0.114], ["Ga", 0.6667, 0.8333, 0.114], ["Ga", 0.5, 0.0, 0.114], ["Ga", 0.6667, 0.3333, 0.114], ["Ga", 0.8333, 0.6667, 0.114], ["Ga", 0.8333, 0.1667, 0.114], ["N", 0.1667, 0.6667, 0.1281], ["N", 0.3333, 1.0, 0.1281], ["N", 0.1667, 0.1667, 0.1281], ["N", 0.3333, 0.5, 0.1281], ["N", 0.5, 0.8333, 0.1281], ["N", 0.5, 0.3333, 0.1281], ["N", 0.6667, 0.6667, 0.1281], ["N", 0.8333, 1.0, 0.1281], ["N", 0.6667, 0.1667, 0.1281], ["N", 0.8333, 0.5, 0.1281], ["N", 0.0, 0.8333, 0.1281], ["N", 1.0, 0.3333, 0.1281], ["Ga", 0.1667, 0.6667, 0.171], ["Ga", 0.3333, 1.0, 0.171], ["Ga", 0.1667, 0.1667, 0.171], ["Ga", 0.3333, 0.5, 0.171], ["Ga", 0.5, 0.8333, 0.171], ["Ga", 0.5, 0.3333, 0.171], ["Ga", 0.6667, 0.6667, 0.171], ["Ga", 0.8333, 1.0, 0.171], ["Ga", 0.6667, 0.1667, 0.171], ["Ga", 0.8333, 0.5, 0.171], ["Ga", 0.0, 0.8333, 0.171], ["Ga", 1.0, 0.3333, 0.171], ["N", 0.0, 0.5, 0.1851], ["N", 0.1667, 0.8333, 0.1851], ["N", 0.0, 0.0, 0.1851], ["N", 0.1667, 0.3333, 0.1851], ["N", 0.3333, 0.6667, 0.1851], ["N", 0.3333, 0.1667, 0.1851], ["N", 0.5, 0.5, 0.1851], ["N", 0.6667, 0.8333, 0.1851], ["N", 0.5, 0.0, 0.1851], ["N", 0.6667, 0.3333, 0.1851], ["N", 0.8333, 0.6667, 0.1851], ["N", 0.8333, 0.1667, 0.1851], ["Ga", 0.0, 0.5, 0.2281], ["Ga", 0.1667, 0.8333, 0.2281], ["Ga", 0.0, 0.0, 0.2281], ["Ga", 0.1667, 0.3333, 0.2281], ["Ga", 0.3333, 0.6667, 0.2281], ["Ga", 0.3333, 0.1667, 0.2281], ["Ga", 0.5, 0.5, 0.2281], ["Ga", 0.6667, 0.8333, 0.2281], ["Ga", 0.5, 0.0, 0.2281], ["Ga", 0.6667, 0.3333, 0.2281], ["Ga", 0.8333, 0.6667, 0.2281], ["Ga", 0.8333, 0.1667, 0.2281], ["N", 0.1667, 0.6667, 0.2421], ["N", 0.3333, 1.0, 0.2421], ["N", 0.1667, 0.1667, 0.2421], ["N", 0.3333, 0.5, 0.2421], ["N", 0.5, 0.8333, 0.2421], ["N", 0.5, 0.3333, 0.2421], ["N", 0.6667, 0.6667, 0.2421], ["N", 0.8333, 1.0, 0.2421], ["N", 0.6667, 0.1667, 0.2421], ["N", 0.8333, 0.5, 0.2421], ["N", 0.0, 0.8333, 0.2421], ["N", 1.0, 0.3333, 0.2421], ["H", 0.3333, 1.0, 0.2645], ["H", 0.1667, 0.1667, 0.2645], ["H", 0.3333, 0.5, 0.2645], ["H", 0.5, 0.8333, 0.2645], ["H", 0.6667, 0.6667, 0.2645], ["H", 0.6667, 0.1667, 0.2645], ["H", 0.8333, 0.5, 0.2645], ["H", 0.0, 0.8333, 0.2645], ["H", 1.0, 0.3333, 0.2645], ["O", 0.8297, 0.1977, 0.658], ["O", 0.5171, 0.0668, 0.6563], ["O", 0.4098, 0.5341, 0.8967], ["Lu", 0.5279, 0.7888, 0.7599], ["O", 0.7901, 0.5822, 0.7474], ["Si", 0.2599, 0.7805, 0.792], ["O", 0.593, 0.3039, 0.8224], ["O", 0.0379, 0.9728, 0.8123], ["Lu", 0.499, 0.8435, 0.8667], ["O", 0.1165, 0.3932, 0.8046], ["O", 0.2881, 0.1646, 0.9597], ["O", 0.8302, 0.6544, 0.9607], ["Lu", 0.1843, 0.6636, 0.9361], ["O", 0.8404, 0.1426, 0.9567], ["Lu", 0.4315, 0.3041, 0.7482], ["O", 0.1892, 0.3602, 0.8637], ["Lu", 0.0927, 0.1597, 0.786], ["O", 0.6094, 0.0415, 0.9075], ["Si", 0.7076, 0.3643, 0.8498], ["O", 0.5771, 0.7476, 0.8373], ["Si", 0.0916, 0.0034, 0.7235], ["O", 0.0153, 0.0299, 0.7496], ["O", 0.4737, 0.4652, 0.8332], ["O", 0.8533, 0.7214, 0.6552], ["O", 0.9999, 0.868, 0.7024], ["O", 0.3557, 0.0221, 0.9066], ["O", 0.016, 0.7289, 0.8339], ["Lu", 0.9769, 0.2695, 0.8455], ["O", 0.5409, 0.5427, 0.731], ["O", 0.6804, 0.8312, 0.9599], ["O", 0.9425, 0.85, 0.9186], ["O", 0.4576, 0.0078, 0.7209], ["O", 0.3313, 0.6454, 0.6586], ["O", 0.393, 0.7789, 0.8056], ["Si", 0.5935, 0.0954, 0.7428], ["Lu", 0.9296, 0.7011, 0.8748], ["Lu", 0.9951, 0.318, 0.9334], ["O", 0.2129, 0.772, 0.7058], ["O", 0.3393, 0.6533, 0.9622], ["O", 0.2288, 0.9953, 0.7352], ["Lu", 0.6271, 0.996, 0.6844], ["O", 0.5422, 0.5275, 0.9614], ["Si", 0.1108, 0.8891, 0.8262], ["O", 0.8334, 0.3454, 0.8362], ["O", 0.4295, 0.9831, 0.854], ["O", 0.1404, 0.282, 0.6547], ["Lu", 0.5217, 0.2845, 0.6708], ["Si", 0.0527, 0.4631, 0.7817], ["O", 0.6778, 0.5658, 0.9132], ["Lu", 0.6139, 0.6161, 0.87], ["Si", 0.8657, 0.3571, 0.6673], ["Si", 0.9725, 0.7508, 0.9391], ["O", 0.8178, 0.7897, 0.8616], ["O", 0.5688, 0.4552, 0.7808], ["Lu", 0.7255, 0.1895, 0.8003], ["Lu", 0.5054, 0.6784, 0.9339], ["O", 0.1551, 0.4975, 0.907], ["O", 0.2325, 0.9022, 0.8039], ["Lu", 0.1701, 0.1615, 0.8764], ["Si", 0.2603, 0.4674, 0.7442], ["O", 0.8836, 0.3758, 0.7766], ["Lu", 0.1597, 0.5799, 0.6887], ["Si", 0.659, 0.5959, 0.7575], ["O", 0.3058, 0.1689, 0.6538], ["Si", 0.1619, 0.158, 0.6664], ["Si", 0.1451, 0.1606, 0.9515], ["Si", 0.2648, 0.5066, 0.8823], ["O", 0.5526, 0.8197, 0.7143], ["O", 0.1766, 0.96, 0.8601], ["O", 0.1277, 0.8246, 0.6548], ["O", 0.6782, 0.735, 0.7732], ["O", 0.0915, 0.1647, 0.9183], ["O", 0.1195, 0.6262, 0.7911], ["O", 0.5128, 0.4761, 0.6585], ["O", 0.3425, 0.2418, 0.7958], ["O", 0.672, 0.3805, 0.9581], ["O", 0.2411, 0.3144, 0.7497], ["Lu", 0.8148, 0.9261, 0.8316], ["O", 0.7179, 0.159, 0.719], ["O", 0.8721, 0.2312, 0.8928], ["O", 0.7442, 0.5164, 0.8591], ["O", 0.3753, 0.2029, 0.8664], ["O", 0.6411, 0.8378, 0.6583], ["O", 0.0088, 0.477, 0.651], ["O", 0.6517, 0.2552, 0.8771], ["O", 0.1624, 0.1402, 0.7011], ["O", 0.0211, 0.4859, 0.9604], ["O", 0.6394, 0.8116, 0.8995], ["O", 0.0082, 0.0191, 0.9641], ["Si", 0.0007, 0.841, 0.6676], ["O", 0.3877, 0.8059, 0.9132], ["Lu", 0.8225, 0.9568, 0.9274], ["Si", 0.7104, 0.1485, 0.8821], ["O", 0.1511, 0.3052, 0.9632], ["O", 0.1089, 0.4606, 0.7483], ["O", 0.2978, 0.5233, 0.7106], ["O", 0.1112, 0.8021, 0.9603], ["O", 0.7051, 0.0578, 0.8528], ["Si", 0.6724, 0.5171, 0.9459], ["Lu", 0.7788, 0.3951, 0.7359], ["Lu", 0.3704, 0.5805, 0.8181], ["O", 0.5963, 0.2209, 0.7625], ["O", 0.9138, 0.4204, 0.6997], ["O", 0.3138, 0.823, 0.758], ["O", 0.9765, 0.0882, 0.8578], ["O", 0.8898, 0.1337, 0.8048], ["O", 0.9994, 0.6546, 0.9159], ["Lu", 0.5027, 0.6391, 0.6877], ["O", 0.7307, 0.3668, 0.654], ["O", 0.3622, 0.5743, 0.7693], ["Si", 0.4863, 0.3594, 0.811], ["O", 0.0313, 0.0018, 0.6537], ["Si", 0.4533, 0.9708, 0.9232], ["Si", 0.2935, 0.8926, 0.7286], ["Si", 0.3511, 0.0487, 0.8706], ["O", 0.4628, 0.9888, 0.9579], ["O", 0.618, 0.0089, 0.7687], ["O", 0.5661, 0.3163, 0.7131], ["O", 0.3018, 0.6307, 0.8588]]}, "definitions": "The barrier for holes is the channel's valence edge less the insulator's, and that for electrons is the insulator's conduction edge less the channel's. By our own rule, the glass's valence edge passes over one filled level for every 20 anions, which in oxides usually puts it 0.2 to 0.7 eV under the highest, and with nitrogen can put it further. Its conduction edge passes over up to as many empty levels that are spread over fewer than ten atoms.", "run_times": ["r²SCAN and HSE06 on the channel's crystal (4 atoms): 11 s on 16 vCPUs (Intel Xeon).", "melt, quench and vibrations of the glass with PET-MAD, 6 runs (110 atoms): 1,744 to 3,877 s each on 4 vCPUs (AMD EPYC).", "r²SCAN relaxation of the glass in the DFT code, 6 runs (110 atoms): 116 to 485 s each on 16 vCPUs (AMD EPYC, Intel Xeon).", "levels of the glass in the DFT code, once with HSE06 and twice with dielectric-dependent PBE0, 6 runs (110 atoms): 393 to 853 s each on 16 vCPUs (AMD EPYC, Intel Xeon).", "melt and quench of the insulator on the channel with PET-MAD, 10 runs (287 atoms): 1,226 to 1,706 s each on 16 vCPUs (AMD EPYC).", "r²SCAN relaxation of the stack in the DFT code, 10 runs (377 atoms): 458 to 959 s each on 16 vCPUs (Intel Xeon)."]}